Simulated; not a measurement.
{"formula": "Ba2ZnZrTe5", "space_group": "Cmc2_1", "property": "relaxed structure and formation energy", "method": {"name": "r²SCAN+rVV10", "program": "dft"}, "notes": ["A learned potential took the relaxation's first steps, and DFT finished it. No distortion of lower symmetry was looked for, except any that an order of spins or orbitals brings, so the crystal may be unstable against one.", "The values with spin–orbit coupling rest on a further run, with no atom moved. All the others leave it out.", "The hull is built from a list of measured and predicted phases of these elements, in the same method. Most of those were relaxed by a learned potential and then loosely by DFT, which in a few left the potential's cell as it was.", "In our tests the cohesive energies of 22 transition metals missed by 0.4 eV per atom on average, and a compound carries its elements' errors in proportion.", "A label such as Ba1 counts that element's sites, in the structure's order.", "The formation energy is relative to bcc Ba, hcp Zn, ω-Zr (lower in r²SCAN+rVV10 than its usual form) and trigonal Te.", "Our list of phases has no other structure of this formula, so none was compared.", "Its two gaps alone don't show whether spin–orbit coupling has inverted the bands.", "With spin–orbit coupling a gap in r²SCAN+rVV10 is usually too narrow, unless the bands are inverted, so it needn't be nearer the real one than the gap without."], "caution": "Some of these results are doubtful; see the notes after them.", "structure": {"cell": {"a": 4.41, "b": 19.943, "c": 13.859}, "sites": [["Ba", "4a", 0, 0.1146, 0], ["Ba", "4a", 0, 0.1263, 0.3764], ["Zn", "4a", 0, 0.4386, 0.248], ["Zr", "4a", 0, 0.2053, 0.6737], ["Te", "4a", 0, 0.058, 0.6412], ["Te", "4a", 0, 0.2888, 0.0339], ["Te", "4a", 0, 0.3043, 0.3193], ["Te", "4a", 0, 0.3487, 0.6852], ["Te", "4a", 0, 0.4997, 0.4114]], "relaxed_in": "r²SCAN+rVV10", "before_relaxation": {"source": "a calculated one from the Alexandria database", "space_group": "Cmc2_1", "cell": {"a": 4.443, "b": 20.372, "c": 13.984}, "sites": [["Ba", "4a", 0, 0.1152, 0], ["Ba", "4a", 0, 0.1255, 0.3773], ["Zn", "4a", 0, 0.4355, 0.2462], ["Zr", "4a", 0, 0.206, 0.6732], ["Te", "4a", 0, 0.0618, 0.6378], ["Te", "4a", 0, 0.2874, 0.0336], ["Te", "4a", 0, 0.3033, 0.3187], ["Te", "4a", 0, 0.3473, 0.6854], ["Te", "4a", 0, 0.4981, 0.4087]]}}, "values": {"formation_energy_eV_per_atom": -1.386, "energy_above_hull_meV_per_atom": 25, "cohesive_energy_eV_per_atom": 4.12, "band_gap_eV": 0.38, "gap_is_direct": false, "least_direct_gap_eV": 0.42, "density_g_per_cm3": 5.83, "volume_Å3_per_atom": 33.86, "magnetic_order": "none", "formation_energy_with_spin_orbit_eV_per_atom": -1.379, "band_gap_with_spin_orbit_eV": 0.14, "least_direct_gap_with_spin_orbit_eV": 0.18, "dimensions_of_bonding": 3, "is_polar": true, "nearest_neighbours_Å": {"Zn–Te": 2.57, "Zr–Te": 2.86, "Ba–Te": 3.39}, "neighbours": {"Ba1": "8 Te at 3.40 to 3.96 Å", "Ba2": "8 Te at 3.39 to 3.91 Å", "Zn": "4 Te (1 at 2.57, 2 at 2.66 and 1 at 2.85 Å) [ZnTe₄ tetrahedron, uneven bonds, angles 98 to 119°]", "Zr": "6 Te at 2.86 to 3.00 Å [ZrTe₆ octahedron, angles 84 to 97°]", "Te1": "2 Zn at 2.66 Å (112° apart), 1 Zr at 2.97 Å and 2 Ba at 3.91 and 3.96 Å", "Te2": "2 Zr at 2.94 Å (97° apart) and 3 Ba (1 at 3.51 and 2 at 3.53 Å)", "Te3": "1 Zn at 2.85 Å, 2 Zr at 3.00 Å and 3 Ba (1 at 3.64 and 2 at 3.71 Å)", "Te4": "1 Zr at 2.86 Å and 4 Ba (2 at 3.46 and 2 at 3.48 Å)", "Te5": "1 Zn at 2.57 Å and 4 Ba (2 at 3.39 and 2 at 3.40 Å)"}, "shortest_distances_of_other_pairs_Å": {"Zn–Zr": 3.76}, "lowest_mixture_of_other_formulas": [{"formula": "BaZrTe3", "space_group": "Pnma", "share_of_atoms": 0.556, "formation_energy_eV_per_atom": -1.481, "structure_is_from": "Alexandria"}, {"formula": "BaTe", "space_group": "Fm-3m", "share_of_atoms": 0.222, "formation_energy_eV_per_atom": -2.114, "structure_is_from": "the Materials Project"}, {"formula": "ZnTe", "space_group": "F-43m", "share_of_atoms": 0.222, "formation_energy_eV_per_atom": -0.534, "structure_is_from": "the Materials Project"}], "energy_above_that_mixture_meV_per_atom": 25}, "notes_on_the_results": {"notes": ["With a gap as narrow as this crystal's, r²SCAN+rVV10 can put the wrong valley lowest, as it does in Ge.", "Through its 8 Te, Ba1 shares faces with 3 Ba, edges with 3 Ba, 2 Zn and 3 Zr, and corners with 4 Ba, 2 Zn and 3 Zr. Through its 8 Te, Ba2 shares faces with 3 Ba and 1 Zr, edges with 3 Ba and 2 Zr, and corners with 4 Ba, 5 Zn and 2 Zr. Through its 4 Te, Zn shares edges with 2 Ba and 2 Zr, and corners with 7 Ba and 2 Zn (Zn–Te–Zn 112°). Through its 6 Te, Zr shares a face with 1 Ba, edges with 5 Ba, 2 Zn and 2 Zr, and corners with 5 Ba.", "No moments survive from a start with parallel spins.", "The band gap is indirect, from Γ to the zone-boundary point k = (0, 1, 0). The least direct gap lies at Γ. Here k is in the reciprocal axes of the conventional cell.", "In r²SCAN+rVV10, a gap as narrow as this crystal's is often half the real one, or less."], "on_the_method": {"known_error": "On compounds with a large volume per atom in our tests, it missed measured formation enthalpies by 0.06 eV per atom and volumes by 1.7% on average. Its competing phases and elements may have used any of our builds. Put on one zero, their energies agreed within 0.13 meV per atom in nine of ten, but about one magnetic run in fifty ended in another state."}}, "run_times": {"relaxation_and_ground_state": ["The learned potential PET-MAD, first guess at the structure, which DFT may not use (18 atoms): 15 s on 4 vCPUs (Intel Xeon).", "r²SCAN+rVV10 single point, 4 runs (18 atoms, 20 k-points): from 22 s (light settings) to 56 s (spin-polarised) on 4 vCPUs (AMD EPYC), summing to 2.4 min.", "r²SCAN+rVV10 single point (18 atoms, 80 k-points): 18 s on 16 vCPUs (AMD EPYC).", "r²SCAN+rVV10 relaxation (18 atoms, 40 k-points, 7 steps): 39 s on 16 vCPUs (AMD EPYC).", "r²SCAN+rVV10 single point with band energies, 2 runs (18 atoms, 80 k-points): 22 s (bands at 15 k-points) and 49 s (bands at 66 k-points) on 16 vCPUs (AMD EPYC).", "r²SCAN+rVV10+SOC single point with band energies, 2 runs (18 atoms, 20 k-points): 35 s (bands at 8 k-points) and 82 s (with a search for the band edges over many further k-points) on 16 vCPUs (AMD EPYC).", "Together these used 76 vCPU-minutes."]}}